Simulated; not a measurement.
{"formula": "C9H10AgClN6O4", "space_group": "P-1", "property": "spin–orbit splittings at the band edges", "method": {"name": "r²SCAN with spin–orbit coupling", "program": "dft", "known_error": "In our tests on 11 semiconductors with no atom heavier than tellurium, r²SCAN's split-off energies were typically 5% under the measured ones (in Carrier and Wei, arXiv:cond-mat/0403409), while its gaps are usually too narrow, and its spin splittings have had only one test against measurement (Sakano et al., arXiv:1205.3005)."}, "notes": ["The bands, and so the gap, were made self-consistent with spin–orbit coupling, with no atom moved.", "The crystal has an inversion, which with time reversal keeps every level twofold, so no band's spins are split.", "Coordinates of k are in the reciprocal axes of the conventional cell.", "The remaining notes are on the crystal's structure and ground state.", "r²SCAN+rVV10 puts Cu's and Ag's filled d levels too high, so such a compound's gap is typically 0.6 to 1.1 eV too narrow, and can close."], "structure": {"cell": {"a": 6.202, "b": 10.625, "c": 11.341, "alpha": 111.82, "beta": 99.64, "gamma": 91.47}, "sites": [["Ag", "2i", 0.1673, 0.1101, 0.093], ["C", "2i", 0.0606, 0.6351, 0.942], ["C", "2i", 0.1472, 0.1369, 0.394], ["C", "2i", 0.2573, 0.1195, 0.5085], ["C", "2i", 0.2764, 0.5316, 0.6046], ["C", "2i", 0.275, 0.8156, 0.0389], ["C", "2i", 0.3058, 0.1517, 0.8374], ["C", "2i", 0.4105, 0.6364, 0.7157], ["C", "2i", 0.41, 0.2812, 0.8927], ["C", "2i", 0.42, 0.0423, 0.8463], ["O", "2i", 0.0195, 0.3503, 0.7293], ["O", "2i", 0.2316, 0.8321, 0.2927], ["O", "2i", 0.2282, 0.7642, 0.469], ["O", "2i", 0.36, 0.621, 0.2845], ["N", "2i", 0.0623, 0.1526, 0.3024], ["N", "2i", 0.071, 0.7713, 0.973], ["N", "2i", 0.2433, 0.5897, 0.9834], ["N", "2i", 0.3724, 0.9422, 0.0929], ["N", "2i", 0.3804, 0.7056, 0.0454], ["N", "2i", 0.484, 0.2786, 0.1954], ["H", "2i", 0.0849, 0.4329, 0.1125], ["H", "2i", 0.2045, 0.5772, 0.5372], ["H", "2i", 0.1362, 0.1347, 0.7881], ["H", "2i", 0.1485, 0.486, 0.6359], ["H", "2i", 0.1866, 0.0272, 0.5139], ["H", "2i", 0.2426, 0.2079, 0.5942], ["H", "2i", 0.339, 0.3733, 0.8931], ["H", "2i", 0.3781, 0.4521, 0.5591], ["H", "2i", 0.3405, 0.9392, 0.8024], ["H", "2i", 0.4306, 0.1099, 0.5039], ["Cl", "2i", 0.2009, 0.7165, 0.3291]], "relaxed_in": "r²SCAN+rVV10", "starting_structure": "a measured one from the Crystallography Open Database"}, "values": {"r²SCAN_gap_without_the_coupling_eV": 2.32, "r²SCAN_gap_with_the_coupling_eV": 2.29, "valence_top_at": "near k = (0.33, 0.17, −0.17)", "conduction_bottom_at": "zone-boundary point k = (0.5, 0, 0)", "valence_spin_splitting_meV": 0, "valence_spin_splitting_coefficient_α_eV_Å": 0, "conduction_spin_splitting_meV": 0, "conduction_spin_splitting_coefficient_α_eV_Å": 0}, "ground_state": {"method": "r²SCAN+rVV10", "program": "dft", "energy_above_hull_meV_per_atom": 532, "magnetic_order": "none"}, "notes_on_the_results": {"notes": ["Without the coupling, neither edge is a threefold level that lies clear of the other bands, so no split-off energy is given.", "The remaining notes are on the crystal's structure and ground state.", "Its volume ends 6% smaller than in the measured structure from which it began. The calculation leaves out thermal and zero-point expansion."]}, "run_times": {"this_property": ["r²SCAN single point, 2 runs (62 atoms): 13 s (16 k-points) and 33 s (60 k-points) on 16 vCPUs (Intel Xeon).", "r²SCAN single point with band energies, 2 runs (62 atoms, 16 k-points): 14 s (bands at 22 k-points) and 46 s (bands at 82 k-points) on 16 vCPUs (Intel Xeon).", "r²SCAN+SOC single point with band energies (62 atoms, 16 k-points, with a search for the band edges over many further k-points): 70 s on 16 vCPUs (Intel Xeon).", "Together these used 47 vCPU-minutes."]}}